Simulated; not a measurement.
{"material": "amorphous SiO₂/largely crystalline HfO₂ with an oxide layer of 75% Ca and 25% Zr", "family": "dipole layers between amorphous silica and largely crystalline hafnia", "design": {"dopant": "Ca", "codopant": "Zr", "share": 25}, "added_cations_1e14_per_cm2": {"Ca": 5.44, "Zr": 1.81}, "method": "Learned potentials made this structure. NEP89 quenched the two films, and PET-MAD relaxed them, and then, with every mass set to 25 u, melted the middle of the stack at 5000 K, held it at 3200 K for 4.5 ps, cooled it to 1400 K in 9 ps and then to 100 K, and relaxed it. r²SCAN at 500 eV (PAW, Γ point, dipole correction) then relaxed it for up to 12 steps, towards 0.12 eV/Å. Atoms tagged 0 stayed where the potentials put them, and those tagged 2 moved as one body. The undoped stacks' and crystalline oxides' values were calculated beforehand in the DFT code, with the same PAW files. A threshold shift is the vacuum step of a blank, which is the same stack with a layer of HfO₂, less this stack's.", "check_against_measurements": "This method missed its check: for six elements, differences between mean shifts were 0.32 V off, where 0.25 was allowed and predicting no change gives 0.44. That supports a large change's direction, and not its size. The other quantities are unchecked. No measured shift was compared for Ca. No measured shift was compared for Zr.", "limits": "There is no silicon channel, gate metal or fixed charge, and the layer was put at the interface by hand. The potentials have no explicit long-range electrostatics. PET-MAD's energies favour large dipoles more than r²SCAN's do, so it probably exaggerates differences between layers. The slab's free faces can set its gap. The melt's height is fixed by an assumed volume for each oxide, which the added thickness mostly repeats.", "note": "This is one small glass. Its step scatters from glass to glass by 0.6 to 1.2 V, depending on the layer, so only the mean of many is a prediction. A state's shares are as the DFT code divides it among the atoms, and another division would give other shares.", "zero_of_the_shifts": "The blank only adds HfO₂ to HfO₂, which should shift nothing, yet its vacuum step lies 0.26 ± 0.05 V from that of the stack with no layer, for an unknown cause. So the zero of these shifts is unsure by about that much, and those from the blank were mostly more negative than the measured ones.", "threshold_shift_of_all_cells_V": {"mean": -0.646, "standard_error": 0.07, "cells": 127, "mean_from_the_stack_with_no_layer": -0.382}, "r2SCAN": {"vacuum_step_hafnia_less_silica_eV": -1.286, "slab_gap_eV": 3.941, "highest_filled_state_shares": {"Si": 0.03, "O": 0.95, "Hf": 0.01, "Zr": 0.0, "Ca": 0.0}, "lowest_empty_state_shares": {"Si": 0.0, "O": 0.4, "Hf": 0.6, "Zr": 0.0, "Ca": 0.0}, "threshold_shift_V": -0.242, "largest_force_left_eV_per_angstrom": 0.099, "dopants": {"Ca": {"effective_coordination_number": 5.51, "oxygen_bond_angstrom": 2.349, "share_of_its_oxygens_on_Si": 0.37, "share_of_its_oxygens_on_Hf": 0.81}, "Zr": {"effective_coordination_number": 5.53, "oxygen_bond_angstrom": 2.11, "share_of_its_oxygens_on_Si": 0.09, "share_of_its_oxygens_on_Hf": 1.0}}, "Si_O_Si_bridges": 44, "oxygens_on_one_Si": 9, "O_O_bonds": 0}, "structure_from_the_learned_potentials": {"cell_angstrom": [10.5, 10.5, 29.0], "elements": "Si O O O O O O O O O Si O Si O O Si Si Si O O O O Si O O O O O Si O O Si O O O Si Si O O O O O O O O Si O Si O O Si Si Si O Si Si Si Si O O Si O O Si O O O Si O O Si O O O Hf Hf Hf O O Hf Hf O O O O Hf O O O Hf O O Hf O O O Hf O O Hf Hf Hf O Hf O O O O Hf O Hf O O O Hf Hf O O O O Hf O Hf O Hf O O O O Hf O O O O O O O Hf O O O O Hf Hf Zr O O O Ca Ca Ca O O O Ca O Zr O Ca O O Ca", "tags": "101111111000101100001001001001001111110001001000101111111000110011000111211211111111222211121212121221211221222221112122212122121222112111211222111111111111111111", "positions_angstrom": [[6.484, 4.133, 12.143], [1.604, 3.578, 8.755], [9.003, 1.681, 9.67], [0.386, 2.972, 10.971], [7.774, 5.357, 12.03], [8.106, 9.72, 9.995], [7.114, 0.226, 12.225], [5.86, 4.691, 10.612], [5.51, 9.294, 10.723], [5.848, 6.997, 9.117], [1.526, 3.075, 7.222], [8.261, 9.441, 5.49], [8.091, 1.442, 12.695], [1.726, 1.472, 7.156], [0.708, 9.376, 12.746], [0.563, 8.05, 11.873], [8.939, 3.014, 6.136], [4.393, 4.19, 7.164], [9.164, 0.213, 7.613], [5.529, 4.785, 6.105], [4.565, 1.168, 10.458], [5.599, 0.946, 6.319], [9.341, 0.075, 5.996], [0.627, 8.384, 10.263], [7.541, 5.536, 7.675], [2.897, 3.779, 6.558], [5.25, 2.945, 12.305], [0.413, 10.182, 5.734], [8.28, 0.438, 8.934], [1.989, 7.324, 12.286], [4.138, 5.215, 8.396], [7.196, 8.347, 6.122], [1.668, 5.171, 11.001], [7.423, 8.045, 11.927], [0.811, 0.514, 10.056], [10.242, 1.55, 10.679], [1.452, 9.59, 9.604], [3.844, 7.836, 14.519], [1.435, 9.415, 7.974], [3.192, 10.084, 6.086], [8.231, 4.339, 5.433], [9.606, 1.098, 12.11], [5.116, 2.912, 7.859], [6.744, 0.899, 8.649], [8.407, 6.763, 9.85], [7.1, 5.345, 6.115], [7.702, 2.66, 7.16], [7.386, 6.855, 8.618], [2.954, 9.552, 10.291], [7.171, 6.848, 5.435], [1.702, 3.688, 10.37], [4.97, 5.743, 9.753], [4.049, 2.046, 11.758], [7.686, 2.927, 12.295], [4.426, 10.189, 9.91], [8.336, 6.729, 11.484], [7.052, 9.446, 11.222], [1.708, 10.411, 6.718], [7.702, 8.119, 7.652], [9.097, 1.572, 5.345], [7.452, 7.771, 16.473], [8.944, 7.496, 17.104], [4.488, 10.1, 8.315], [6.295, 1.896, 7.457], [9.815, 7.056, 12.089], [3.332, 1.071, 12.829], [5.653, 8.899, 6.14], [4.717, 10.113, 6.706], [10.487, 3.394, 6.647], [3.015, 3.044, 10.98], [2.78, 5.957, 11.886], [3.945, 6.4, 10.835], [4.677, 5.998, 23.655], [1.116, 9.492, 20.035], [4.923, 6.128, 14.499], [6.116, 9.501, 22.128], [7.555, 0.692, 16.028], [1.392, 0.692, 17.898], [8.795, 9.518, 19.393], [7.749, 0.825, 19.523], [2.414, 7.748, 19.562], [6.32, 9.462, 20.014], [6.482, 4.411, 17.867], [4.254, 5.53, 16.223], [2.236, 6.0, 23.604], [0.866, 2.5, 22.123], [9.928, 9.5, 23.655], [5.001, 0.751, 21.837], [6.375, 6.039, 19.926], [5.326, 2.515, 17.784], [1.245, 6.318, 15.985], [10.25, 7.75, 21.84], [4.971, 9.535, 18.278], [5.002, 7.749, 21.842], [7.363, 9.213, 15.777], [10.252, 4.251, 21.839], [2.697, 0.887, 16.388], [2.236, 2.5, 23.596], [6.133, 4.761, 13.688], [8.782, 4.248, 23.232], [6.119, 2.5, 22.133], [7.906, 4.327, 19.322], [9.928, 5.999, 23.655], [7.772, 7.807, 19.579], [6.461, 0.53, 17.896], [5.002, 4.248, 21.841], [2.277, 0.747, 21.641], [6.785, 6.614, 15.57], [0.867, 6.001, 22.129], [2.236, 9.503, 23.602], [3.529, 4.247, 23.229], [7.487, 2.502, 23.611], [7.53, 4.245, 21.648], [3.618, 9.398, 19.748], [2.345, 4.351, 19.556], [0.033, 6.012, 17.763], [7.529, 0.755, 21.648], [6.615, 2.431, 16.178], [7.528, 7.749, 21.647], [4.677, 9.499, 23.652], [3.53, 0.748, 23.227], [8.881, 2.512, 19.417], [6.116, 5.998, 22.131], [1.214, 7.808, 17.961], [3.531, 7.748, 23.23], [7.486, 9.503, 23.602], [3.882, 2.494, 16.351], [2.279, 4.251, 21.642], [4.051, 9.825, 16.512], [8.781, 7.749, 23.231], [9.93, 2.498, 23.652], [10.25, 0.749, 21.837], [9.086, 0.817, 17.154], [3.38, 5.358, 13.277], [4.677, 2.497, 23.655], [4.083, 3.958, 18.629], [8.942, 6.136, 19.423], [2.366, 0.592, 19.63], [7.487, 6.001, 23.604], [1.486, 2.499, 19.96], [1.058, 5.997, 19.886], [2.279, 7.749, 21.646], [0.866, 9.5, 22.127], [8.782, 0.749, 23.231], [2.546, 7.911, 16.109], [6.488, 7.858, 17.88], [3.998, 1.031, 18.506], [3.842, 7.655, 17.887], [10.329, 9.517, 17.748], [7.51, 4.404, 15.674], [0.302, 0.583, 14.095], [1.609, 9.631, 15.566], [1.342, 4.402, 17.815], [1.292, 2.074, 15.518], [10.469, 2.539, 17.698], [6.34, 2.44, 19.838], [4.965, 5.847, 18.334], [8.429, 1.241, 14.28], [3.062, 9.376, 12.914], [3.591, 6.059, 19.812], [9.15, 4.493, 17.447], [2.392, 4.17, 15.632]]}, "structure_after_r2SCAN": {"cell_angstrom": [10.5, 10.5, 29.0], "elements": "Si O O O O O O O O O Si O Si O O Si Si Si O O O O Si O O O O O Si O O Si O O O Si Si O O O O O O O O Si O Si O O Si Si Si O Si Si Si Si O O Si O O Si O O O Si O O Si O O O Hf Hf Hf O O Hf Hf O O O O Hf O O O Hf O O Hf O O O Hf O O Hf Hf Hf O Hf O O O O Hf O Hf O O O Hf Hf O O O O Hf O Hf O Hf O O O O Hf O O O O O O O Hf O O O O Hf Hf Zr O O O Ca Ca Ca O O O Ca O Zr O Ca O O Ca", "tags": "101111111000101100001001001001001111110001001000101111111000110011000111211211111111222211121212121221211221222221112122212122121222112111211222111111111111111111", "positions_angstrom": [[6.44, 4.144, 12.065], [1.604, 3.578, 8.755], [9.02, 1.75, 9.542], [0.416, 2.98, 10.974], [7.761, 5.384, 12.009], [8.111, 9.763, 10.035], [7.101, 0.261, 12.265], [5.821, 4.702, 10.572], [5.489, 9.367, 10.725], [5.848, 6.997, 9.117], [1.526, 3.075, 7.222], [8.261, 9.441, 5.49], [8.104, 1.51, 12.581], [1.726, 1.472, 7.156], [0.645, 9.503, 12.586], [0.485, 8.134, 11.808], [8.939, 3.014, 6.136], [4.393, 4.19, 7.164], [9.164, 0.213, 7.613], [5.529, 4.785, 6.105], [4.383, 1.173, 10.49], [5.599, 0.946, 6.319], [9.341, 0.075, 5.996], [0.525, 8.415, 10.19], [7.541, 5.536, 7.675], [2.897, 3.779, 6.558], [5.243, 2.914, 12.271], [0.413, 10.182, 5.734], [8.28, 0.438, 8.934], [1.923, 7.429, 12.19], [4.138, 5.215, 8.396], [7.196, 8.347, 6.122], [1.58, 5.273, 10.911], [7.352, 8.064, 11.913], [0.838, 0.568, 9.972], [10.245, 1.598, 10.552], [1.416, 9.597, 9.58], [3.855, 8.034, 14.215], [1.435, 9.415, 7.974], [3.192, 10.084, 6.086], [8.231, 4.339, 5.433], [9.55, 1.094, 11.919], [5.116, 2.912, 7.859], [6.744, 0.899, 8.649], [8.403, 6.792, 9.851], [7.1, 5.345, 6.115], [7.702, 2.66, 7.16], [7.386, 6.855, 8.618], [2.913, 9.523, 10.272], [7.171, 6.848, 5.435], [1.682, 3.768, 10.35], [4.943, 5.767, 9.73], [3.954, 2.138, 11.761], [7.655, 2.962, 12.124], [4.372, 10.202, 9.902], [8.301, 6.768, 11.482], [7.026, 9.492, 11.24], [1.708, 10.411, 6.718], [7.702, 8.119, 7.652], [9.097, 1.572, 5.345], [7.419, 8.078, 16.094], [8.904, 7.805, 16.733], [4.488, 10.1, 8.315], [6.295, 1.896, 7.457], [9.763, 7.13, 12.106], [3.102, 1.28, 12.849], [5.653, 8.899, 6.14], [4.717, 10.113, 6.706], [10.487, 3.394, 6.647], [3.039, 3.232, 10.969], [2.698, 6.063, 11.792], [3.908, 6.458, 10.777], [4.615, 6.33, 23.246], [1.047, 9.826, 19.622], [4.922, 6.341, 14.253], [6.053, 9.833, 21.719], [7.531, 0.982, 15.784], [1.37, 0.948, 17.463], [8.737, 9.814, 19.093], [7.766, 1.176, 19.102], [2.368, 8.085, 19.167], [6.248, 9.754, 19.608], [6.449, 4.752, 17.474], [4.191, 5.85, 15.96], [2.173, 6.332, 23.194], [0.803, 2.832, 21.714], [9.865, 9.832, 23.245], [4.939, 1.083, 21.428], [6.316, 6.37, 19.552], [5.296, 2.86, 17.396], [1.179, 6.635, 15.596], [10.188, 8.082, 21.431], [4.925, 9.866, 17.908], [4.94, 8.081, 21.432], [7.333, 9.525, 15.412], [10.189, 4.583, 21.43], [2.747, 1.204, 15.983], [2.173, 2.832, 23.187], [6.028, 4.842, 13.539], [8.719, 4.58, 22.822], [6.056, 2.832, 21.724], [7.854, 4.643, 18.96], [9.865, 6.331, 23.245], [7.71, 8.118, 19.191], [6.383, 0.87, 17.558], [4.939, 4.58, 21.431], [2.214, 1.079, 21.232], [6.782, 6.901, 15.182], [0.804, 6.332, 21.719], [2.173, 9.835, 23.192], [3.467, 4.579, 22.82], [7.424, 2.834, 23.201], [7.467, 4.577, 21.238], [3.548, 9.746, 19.361], [2.302, 4.679, 19.154], [-0.012, 6.321, 17.398], [7.466, 1.087, 21.238], [6.632, 2.734, 15.822], [7.466, 8.081, 21.238], [4.614, 9.831, 23.243], [3.467, 1.08, 22.817], [8.872, 2.885, 19.122], [6.053, 6.33, 21.721], [1.169, 8.134, 17.56], [3.468, 8.08, 22.821], [7.424, 9.835, 23.192], [3.889, 2.837, 15.942], [2.217, 4.583, 21.233], [4.149, 10.19, 16.1], [8.718, 8.081, 22.821], [9.867, 2.83, 23.242], [10.188, 1.081, 21.427], [8.931, 1.141, 17.098], [3.292, 5.463, 13.175], [4.614, 2.829, 23.246], [4.057, 4.272, 18.288], [8.882, 6.452, 19.048], [2.305, 0.927, 19.212], [7.424, 6.333, 23.194], [1.419, 2.826, 19.532], [0.996, 6.326, 19.475], [2.216, 8.081, 21.237], [0.804, 9.832, 21.718], [8.719, 1.081, 22.822], [2.501, 8.159, 15.768], [6.437, 8.149, 17.477], [3.933, 1.375, 18.097], [3.792, 8.001, 17.523], [10.278, 9.83, 17.489], [7.581, 4.688, 15.332], [0.492, 0.925, 13.729], [1.738, 9.922, 15.111], [1.319, 4.731, 17.416], [1.262, 2.408, 15.231], [10.472, 2.85, 17.36], [6.325, 2.794, 19.424], [4.922, 6.17, 17.979], [8.586, 1.476, 14.137], [2.976, 9.539, 12.793], [3.526, 6.389, 19.429], [9.135, 4.792, 17.084], [2.338, 4.457, 15.237]]}, "run_times": ["melt and quench of 2 cells with the learned potential PET-MAD, 64 runs (162 atoms): 1,955 to 5,903 s each on 4 vCPUs (AMD EPYC, Intel Xeon).", "r²SCAN relaxation, 127 runs (162 atoms): 81 to 926 s each on 16 vCPUs (AMD EPYC, Intel Xeon).", "HSE06 single point, 4 runs (162 atoms): 489 to 983 s each on 16 vCPUs (AMD EPYC, Intel Xeon)."]}